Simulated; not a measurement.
{"formula": "CaAs", "space_group": "P-62m", "property": "orbital make-up of the electronic states", "method": {"name": "r²SCAN+rVV10, with Löwdin's projections of the states", "program": "our DFT code", "known_error": "In our tests on 61 crystals, our DFT code and VASP agreed within 0.05 eV on a centre and 1 point on a share nine times in ten, but another choice of orbitals often changes a share by 10 to 60% of itself, and typically moves a centre by 0.1 eV, or by 0.3 for an early metal's d and 0.7 for a metal's p."}, "notes": ["Our DFT code projects the states on free atoms' orbitals, made orthogonal by Löwdin's method, and our own script averages over energy, so counts and shares are approximate.", "A shell's centre is the mean energy of the middle 80% of its filled states, over all its element's atoms, and its marks are the means around their 10% and 90% points. Its count includes its share of the bonds, so a formally empty shell has one too.", "Energies are from the valence-band top, and states are counted down to −17 eV. A shell may have gaps between its marks, so its centre is a mean and needn't be a level. Weight in a distant band can pull a mark far out, and the centre too.", "The shares of the highest filled and the lowest empty state are means over any states that are degenerate with them. Those within 0.3 eV can differ, since a flatter band nearby can outweigh that state.", "The rest of the states lies in shells that aren't named, such as most elements' outer s, or in no orbital, as between the atoms. Most metals' empty p shells aren't projected on, so their neighbours' counts and shares take in part of that weight.", "The empty d shell of Ca is projected on for the shares, and not for the counts.", "The d shell of Ca is wide enough to take in part of the neighbours' states, so its weight in the filled states can be too high."], "caution": "The crystal's structure or ground state is in some doubt; see the notes after the results.", "structure": {"cell": {"a": 7.831, "c": 5.884}, "sites": [["Ca", "3f", 0.3156, 0, 0], ["Ca", "3g", 0.6497, 0, 0.5], ["As", "2e", 0, 0, 0.2878], ["As", "4h", "1/3", "2/3", 0.2172]], "relaxed_in": "r²SCAN+rVV10", "starting_structure": "a measured one from the Crystallography Open Database"}, "values": {"filled_shells": {"As 4s": {"electrons_per_atom": 1.8, "centre_eV": -10.5, "lower_mark_eV": -12.0, "upper_mark_eV": -8.0}, "As 4p": {"electrons_per_atom": 4.5, "centre_eV": -2.38, "lower_mark_eV": -4.4, "upper_mark_eV": -1.0}}, "shares_within_0.3_eV_of_the_valence_band_top_percent": {"As 4p": 77, "Ca 3d": 22, "the rest": 1}, "shares_within_0.3_eV_of_the_conduction_band_bottom_percent": {"As 4p": 56, "Ca 3d": 27, "As 4s": 12, "the rest": 5}, "shares_of_the_highest_filled_state_percent": {"As 4p": 81, "Ca 3d": 19, "the rest": 1}, "shares_of_the_lowest_empty_state_percent": {"As 4p": 52, "Ca 3d": 26, "As 4s": 16, "the rest": 6}}, "ground_state": {"method": "r²SCAN+rVV10", "program": "our DFT code", "energy_above_hull_meV_per_atom": 0, "magnetic_order": "none"}, "notes_on_the_results": {"notes": ["The remaining notes are on the crystal's structure and ground state.", "Learned potentials relaxed some other structures of this formula and put them higher, and DFT didn't calculate them, so one may still be lower.", "In r²SCAN+rVV10, a gap as narrow as this crystal's is often half the real one, or less."]}, "run_times": {"this_property": ["Our DFT code, r²SCAN+rVV10 single point with density of states, 2 runs (12 atoms, 5×5×5 k-mesh, 640-point k-mesh for the density of states): 18 to 31 s each on 16 vCPUs.", "Of these, the runs added for the analysis of the shells used 8.3 vCPU-minutes.", "Of these, the runs added for the analysis of the band edges used 4.8 vCPU-minutes."]}}